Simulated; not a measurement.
{"formula": "AlVTe2O8", "space_group": "P2_1/c", "property": "the gap in a hybrid made for molecules, with unscreened exchange at long range", "method": {"name": "a long-range corrected hybrid, starting from the crystal as relaxed in r²SCAN+rVV10", "program": "dft", "settings": {"hybrid": "LC-wPBE"}, "run_in": "LC-ωPBE", "as_run": ["The DFT code calculated the crystal as relaxed in r²SCAN+rVV10, with no atom moved, in LC-ωPBE, which has no exact exchange at short range and 100% at long range, on PBE."], "in_general": "CAM-B3LYP (Yanai et al., 2004) and LC-ωPBE (Vydrov and Scuseria, 2006) lack a crystal's screening. Spin–orbit coupling and zero-point motion are left out. Allowing for those, in our tests CAM-B3LYP's gaps were 1 to 3 eV too wide in semiconductors and main-group oxides, and LC-ωPBE's 4 to 5, reaching 5 and 7 with partly filled d shells. CAM-B3LYP was within about 1 eV in alkali halides and alkaline-earth fluorides. The DFT code gives the levels and the moments. Our own scripts find the band edges, taking levels between the k-mesh's points from a like hybrid of shorter range."}, "notes": ["The DFT code calculated the crystal as relaxed in r²SCAN+rVV10, with no atom moved, in LC-ωPBE, which has no exact exchange at short range and 100% at long range, on PBE."], "structure": {"cell": {"a": 7.846, "b": 4.8, "c": 17.574, "beta": 113.23}, "sites": [["Al", "4e", 0.011, 0.2498, 0.1758], ["V", "4e", 0.2766, 0.2272, 0.4288], ["Te", "4e", 0.205, 0.6723, 0.0675], ["Te", "4e", 0.3339, 0.7373, 0.7796], ["O", "4e", 0.0332, 0.0798, 0.5796], ["O", "4e", 0.0989, 0.0449, 0.9008], ["O", "4e", 0.0991, 0.5689, 0.2501], ["O", "4e", 0.2226, 0.5675, 0.8624], ["O", "4e", 0.2342, 0.0769, 0.2148], ["O", "4e", 0.3335, 0.1094, 0.5336], ["O", "4e", 0.3738, 0.6116, 0.1795], ["O", "4e", 0.4522, 0.1234, 0.9196]], "relaxed_in": "r²SCAN+rVV10", "starting_structure": "a measured one from the Crystallography Open Database"}, "values": {"band_gap_by_LC-ωPBE_in_eV": 9.16}, "notes_on_the_results": {"notes": ["Band gap (LC-ωPBE): 9.16 eV, direct, at the zone-boundary point k = (0.5, 0, 0). The valence bands are as high at a point near k = (0.47, 0, −0.58), to within 0.01 eV. r²SCAN+rVV10's own gap is 2.94 eV, from a point near k = (0, 0.29, 0) to the zone-boundary point k = (0.5, 0, −0.5), and its least direct gap is 2.95 eV. Here k is in the reciprocal axes of the conventional cell."]}, "run_times": {"this_calculation": ["LC-ωPBE single point (48 atoms, 18 k-points): 2.6 min on 32 vCPUs (AMD EPYC).", "The DFT code, double-range-separated hybrid single point with band energies (48 atoms, 18 k-points, bands at 9 k-points): 5.4 min on 32 vCPUs (AMD EPYC).", "Together these used 4.2 vCPU-hours."]}}